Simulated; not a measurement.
{"formula": "C12H10CdN2O8", "space_group": "P2/c", "property": "spin–orbit splittings at the band edges", "method": {"name": "r²SCAN with spin–orbit coupling", "program": "dft", "known_error": "In our tests on 11 semiconductors with no atom heavier than tellurium, r²SCAN's split-off energies were typically 5% under the measured ones (in Carrier and Wei, arXiv:cond-mat/0403409), while its gaps are usually too narrow, and its spin splittings have had only one test against measurement (Sakano et al., arXiv:1205.3005)."}, "notes": ["The bands, and so the gap, were made self-consistent with spin–orbit coupling, with no atom moved.", "The crystal has an inversion, which with time reversal keeps every level twofold, so no band's spins are split.", "Coordinates of k are in the reciprocal axes of the conventional cell.", "The remaining notes are on the crystal's structure and ground state.", "The gap in r²SCAN+rVV10 is typically 20 to 30% too narrow, by our tests."], "values": {"r²SCAN_gap_without_the_coupling_eV": 2.7, "r²SCAN_gap_with_the_coupling_eV": 2.7, "valence_top_at": "zone-boundary point k = (0.5, 0.5, 0)", "conduction_bottom_at": "zone-boundary point k = (0, 0.5, 0)", "valence_spin_splitting_meV": 0, "valence_spin_splitting_coefficient_α_eV_Å": 0, "conduction_spin_splitting_meV": 0, "conduction_spin_splitting_coefficient_α_eV_Å": 0}, "structure": {"cell": {"a": 8.299, "b": 7.274, "c": 10.585, "beta": 93.49}, "sites": [["N", "4g", 0.3508, 0.131, 0.1302], ["H", "4g", 0.0816, 0.2535, 0.5337], ["H", "4g", 0.1197, 0.1005, 0.6403], ["H", "4g", 0.2014, 0.071, 0.9725], ["H", "4g", 0.3559, 0.3565, 0.5916], ["H", "4g", 0.3853, 0.2082, 0.8222], ["Cd", "2e", 0, 0.5786, 0.25], ["C", "4g", 0.2555, 0.3874, 0.3465], ["C", "4g", 0.3155, 0.1327, 0.0033], ["C", "4g", 0.4042, 0.2921, 0.3996], ["C", "4g", 0.4191, 0.2116, 0.9226], ["C", "4g", 0.4377, 0.2908, 0.5297], ["C", "4g", 0.488, 0.2137, 0.1806], ["O", "4g", 0.0405, 0.1951, 0.6095], ["O", "4g", 0.1315, 0.388, 0.41], ["O", "4g", 0.253, 0.0512, 0.2042], ["O", "4g", 0.2604, 0.4717, 0.2428]], "relaxed_in": "r²SCAN+rVV10", "starting_structure": "a measured one from the Crystallography Open Database"}, "ground_state": {"method": "r²SCAN+rVV10", "program": "dft", "energy_above_hull_meV_per_atom": 294, "magnetic_order": "none"}, "notes_on_the_results": {"notes": ["Without the coupling, neither edge is a threefold level that lies clear of the other bands, so no split-off energy is given.", "The remaining notes are on the crystal's structure and ground state.", "Its volume ends 6% smaller than in the measured structure from which it began. The calculation leaves out thermal and zero-point expansion."]}, "run_times": {"this_property": ["r²SCAN single point, 2 runs (66 atoms): 14 s (18 k-points) and 15 s (75 k-points) on 16 vCPUs (AMD EPYC).", "r²SCAN single point with band energies, 3 runs (66 atoms, 18 k-points): from 11 s (bands at 10 k-points) to 20 s (bands at 46 k-points) on 16 vCPUs (AMD EPYC), summing to 45 s.", "r²SCAN+SOC single point with band energies (66 atoms, 18 k-points, with a search for the band edges over many further k-points): 31 s on 16 vCPUs (AMD EPYC).", "Together these used 28 vCPU-minutes."]}}